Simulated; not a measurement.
{"series": "Ions by the loss of OMe from SnH₄₋ₙ(OMe)ₙ, in the gas", "what_changes": "the number of H ligands that OMe replaces, n", "about": "These values are gathered from the members' own records, and the series may have further members that aren't given here. A pair of members is compared in the methods that have both. The methods disagree on it if two put it in opposite orders, each by more than any stated margin, and it's otherwise too close to tell if one is within that margin. Signs are counted likewise. A percentage is null where the mean size is within the margin. Agreement between methods doesn't show that they're right.", "quantities": [{"quantity": "the threshold at 0 K of dissociative attachment, with the electron on what is lost, in eV", "methods_and_checks": ["A threshold is the least energy that an electron has to bring for the parts at rest, with no barrier or resonance calculated, and a negative one means that the step gives out energy. Single points in PySCF, in a triple-zeta basis with diffuse functions (quadruple zeta for CCSD(T)), on ωB97X-D3(BJ) structures, with a shared spin–orbit shift and, unless the value is vertical, zero-point energy. A member may never have been made. Each ion has the lowest form that any start reached. Other isomers weren't searched for, and may lie lower. Thresholds of attachment aren't checked against measurements."], "members": [{"member": "e⁻ + SnH3(OMe) → SnH3 + OCH3⁻", "ωB97M-V": 1.75, "PBE0-D3(BJ)": 1.69, "r²SCAN-D4": 1.64, "B2GP-PLYP-D3(BJ)": 1.81, "CCSD(T)": 1.82}, {"member": "e⁻ + SnH2(OMe)2 → SnH2(OMe) + OCH3⁻", "ωB97M-V": 1.83, "PBE0-D3(BJ)": 1.75, "r²SCAN-D4": 1.68, "B2GP-PLYP-D3(BJ)": 1.87, "CCSD(T)": 1.93}, {"member": "e⁻ + SnH(OMe)3 → SnH(OMe)2 + OCH3⁻", "ωB97M-V": 1.76, "PBE0-D3(BJ)": 1.65, "r²SCAN-D4": 1.56, "B2GP-PLYP-D3(BJ)": 1.78, "CCSD(T)": 1.88}, {"member": "e⁻ + Sn(OMe)4 → Sn(OMe)3 + OCH3⁻", "ωB97M-V": 1.58, "PBE0-D3(BJ)": 1.46, "r²SCAN-D4": 1.34, "B2GP-PLYP-D3(BJ)": 1.61, "CCSD(T)": 1.73}], "agreement": {"margin": 0.05, "all methods": {"on_each_member's_sign": {"agree": 4, "disagree": 0}, "on_each_pair's_order": {"agree": 3, "disagree": 1, "too_close_to_tell": 2}}, "PBE0-D3(BJ) against ωB97M-V": {"on_each_member's_sign": {"agree": 4, "disagree": 0}, "on_each_pair's_order": {"agree": 5, "disagree": 0, "too_close_to_tell": 1}, "mean_difference": -0.0925, "mean_absolute_difference_as_percent_of_the_mean_size": 5.3, "mean_absolute_difference_in_changes_between_members_as_percent_of_their_mean_size": 27.6}, "r²SCAN-D4 against ωB97M-V": {"on_each_member's_sign": {"agree": 4, "disagree": 0}, "on_each_pair's_order": {"agree": 4, "disagree": 0, "too_close_to_tell": 2}, "mean_difference": -0.175, "mean_absolute_difference_as_percent_of_the_mean_size": 10.1, "mean_absolute_difference_in_changes_between_members_as_percent_of_their_mean_size": 57.9}, "B2GP-PLYP-D3(BJ) against ωB97M-V": {"on_each_member's_sign": {"agree": 4, "disagree": 0}, "on_each_pair's_order": {"agree": 5, "disagree": 0, "too_close_to_tell": 1}, "mean_difference": 0.0375, "mean_absolute_difference_as_percent_of_the_mean_size": 2.2, "mean_absolute_difference_in_changes_between_members_as_percent_of_their_mean_size": 17.1}, "CCSD(T) against ωB97M-V": {"on_each_member's_sign": {"agree": 4, "disagree": 0}, "on_each_pair's_order": {"agree": 4, "disagree": 0, "too_close_to_tell": 2}, "mean_difference": 0.11, "mean_absolute_difference_as_percent_of_the_mean_size": 6.4, "mean_absolute_difference_in_changes_between_members_as_percent_of_their_mean_size": 34.2}}}, {"quantity": "the threshold at 0 K of dissociative ionisation, in eV", "methods_and_checks": ["A threshold is the least energy that an electron has to bring for the parts at rest, with no barrier or resonance calculated, and a negative one means that the step gives out energy. Single points in PySCF, in a triple-zeta basis with diffuse functions (quadruple zeta for CCSD(T)), on ωB97X-D3(BJ) structures, with a shared spin–orbit shift and, unless the value is vertical, zero-point energy. A member may never have been made. Each ion has the lowest form that any start reached. Other isomers weren't searched for, and may lie lower. The check that follows covers only the members that are marked as within it. On 16 measured thresholds of dissociative ionisation (of halomethanes, three hydrides and three carbonyls), ωB97M-V is off by a mean of 0.25 eV (2.1%), which passes the limit of 3% that was set beforehand, as do its trends."], "members": [{"member": "e⁻ + SnH3(OMe) → SnH3⁺ + OCH3 + 2 e⁻", "ωB97M-V": 10.78, "PBE0-D3(BJ)": 10.69, "r²SCAN-D4": 10.77, "B2GP-PLYP-D3(BJ)": 10.87, "CCSD(T)": 10.98}, {"member": "e⁻ + SnH2(OMe)2 → SnH2(OMe)⁺ + OCH3 + 2 e⁻", "ωB97M-V": 10.6, "PBE0-D3(BJ)": 10.45, "r²SCAN-D4": 10.47, "B2GP-PLYP-D3(BJ)": 10.63, "CCSD(T)": 10.76}, {"member": "e⁻ + SnH(OMe)3 → SnH(OMe)2⁺ + OCH3 + 2 e⁻", "ωB97M-V": 10.57, "PBE0-D3(BJ)": 10.4, "r²SCAN-D4": 10.39, "B2GP-PLYP-D3(BJ)": 10.56, "CCSD(T)": 10.72}, {"member": "e⁻ + Sn(OMe)4 → Sn(OMe)3⁺ + OCH3 + 2 e⁻", "ωB97M-V": 10.67, "PBE0-D3(BJ)": 10.46, "r²SCAN-D4": 10.42, "B2GP-PLYP-D3(BJ)": 10.64, "CCSD(T)": 10.79}], "agreement": {"margin": 0.05, "all methods": {"on_each_member's_sign": {"agree": 4, "disagree": 0}, "on_each_pair's_order": {"agree": 3, "disagree": 0, "too_close_to_tell": 3}}, "PBE0-D3(BJ) against ωB97M-V": {"on_each_member's_sign": {"agree": 4, "disagree": 0}, "on_each_pair's_order": {"agree": 4, "disagree": 0, "too_close_to_tell": 2}, "mean_difference": -0.155, "mean_absolute_difference_as_percent_of_the_mean_size": 1.5, "mean_absolute_difference_in_changes_between_members_as_percent_of_their_mean_size": 54.3}, "r²SCAN-D4 against ωB97M-V": {"on_each_member's_sign": {"agree": 4, "disagree": 0}, "on_each_pair's_order": {"agree": 3, "disagree": 0, "too_close_to_tell": 3}, "mean_difference": -0.142, "mean_absolute_difference_as_percent_of_the_mean_size": 1.3, "mean_absolute_difference_in_changes_between_members_as_percent_of_their_mean_size": 110.0}, "B2GP-PLYP-D3(BJ) against ωB97M-V": {"on_each_member's_sign": {"agree": 4, "disagree": 0}, "on_each_pair's_order": {"agree": 4, "disagree": 0, "too_close_to_tell": 2}, "mean_difference": 0.02, "mean_absolute_difference_as_percent_of_the_mean_size": 0.4, "mean_absolute_difference_in_changes_between_members_as_percent_of_their_mean_size": 57.1}, "CCSD(T) against ωB97M-V": {"on_each_member's_sign": {"agree": 4, "disagree": 0}, "on_each_pair's_order": {"agree": 4, "disagree": 0, "too_close_to_tell": 2}, "mean_difference": 0.158, "mean_absolute_difference_as_percent_of_the_mean_size": 1.5, "mean_absolute_difference_in_changes_between_members_as_percent_of_their_mean_size": 35.7}}}, {"quantity": "the threshold at 0 K of dissociative attachment, with the electron on what remains, in eV", "methods_and_checks": ["A threshold is the least energy that an electron has to bring for the parts at rest, with no barrier or resonance calculated, and a negative one means that the step gives out energy. Single points in PySCF, in a triple-zeta basis with diffuse functions (quadruple zeta for CCSD(T)), on ωB97X-D3(BJ) structures, with a shared spin–orbit shift and, unless the value is vertical, zero-point energy. A member may never have been made. Each ion has the lowest form that any start reached. Other isomers weren't searched for, and may lie lower. Thresholds of attachment aren't checked against measurements."], "members": [{"member": "e⁻ + SnH3(OMe) → SnH3⁻ + OCH3", "ωB97M-V": 1.35, "PBE0-D3(BJ)": 1.23, "r²SCAN-D4": 1.18, "B2GP-PLYP-D3(BJ)": 1.49, "CCSD(T)": 1.47}, {"member": "e⁻ + SnH2(OMe)2 → SnH2(OMe)⁻ + OCH3", "ωB97M-V": 1.1, "PBE0-D3(BJ)": 1.0, "r²SCAN-D4": 0.96, "B2GP-PLYP-D3(BJ)": 1.22, "CCSD(T)": 1.25}, {"member": "e⁻ + SnH(OMe)3 → SnH(OMe)2⁻ + OCH3", "ωB97M-V": 0.63, "PBE0-D3(BJ)": 0.55, "r²SCAN-D4": 0.51, "B2GP-PLYP-D3(BJ)": 0.74, "CCSD(T)": 0.81}, {"member": "e⁻ + Sn(OMe)4 → Sn(OMe)3⁻ + OCH3", "ωB97M-V": -0.08, "PBE0-D3(BJ)": -0.13, "r²SCAN-D4": -0.18, "B2GP-PLYP-D3(BJ)": 0.03, "CCSD(T)": 0.12}], "agreement": {"margin": 0.05, "all methods": {"on_each_member's_sign": {"agree": 3, "disagree": 1}, "on_each_pair's_order": {"agree": 6, "disagree": 0}}, "PBE0-D3(BJ) against ωB97M-V": {"on_each_member's_sign": {"agree": 4, "disagree": 0}, "on_each_pair's_order": {"agree": 6, "disagree": 0}, "mean_difference": -0.0875, "mean_absolute_difference_as_percent_of_the_mean_size": 11.1, "mean_absolute_difference_in_changes_between_members_as_percent_of_their_mean_size": 4.8}, "r²SCAN-D4 against ωB97M-V": {"on_each_member's_sign": {"agree": 4, "disagree": 0}, "on_each_pair's_order": {"agree": 6, "disagree": 0}, "mean_difference": -0.133, "mean_absolute_difference_as_percent_of_the_mean_size": 16.8, "mean_absolute_difference_in_changes_between_members_as_percent_of_their_mean_size": 4.8}, "B2GP-PLYP-D3(BJ) against ωB97M-V": {"on_each_member's_sign": {"agree": 3, "disagree": 0, "too_close_to_tell": 1}, "on_each_pair's_order": {"agree": 6, "disagree": 0}, "mean_difference": 0.12, "mean_absolute_difference_as_percent_of_the_mean_size": 15.2, "mean_absolute_difference_in_changes_between_members_as_percent_of_their_mean_size": 2.1}, "CCSD(T) against ωB97M-V": {"on_each_member's_sign": {"agree": 3, "disagree": 1}, "on_each_pair's_order": {"agree": 6, "disagree": 0}, "mean_difference": 0.162, "mean_absolute_difference_as_percent_of_the_mean_size": 20.6, "mean_absolute_difference_in_changes_between_members_as_percent_of_their_mean_size": 5.7}}}]}